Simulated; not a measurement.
{"formula": "Ba2AgN", "space_group": "R3m", "property": "relaxed structure and formation energy", "method": {"name": "r²SCAN+rVV10", "program": "dft"}, "notes": ["A learned potential took the relaxation's first steps, and DFT finished it. No distortion of lower symmetry was looked for, except any that an order of spins or orbitals brings, so the crystal may be unstable against one.", "The hull is built from a list of measured and predicted phases of these elements, in the same method. Most of those were relaxed by a learned potential and then loosely by DFT, which in a few left the potential's cell as it was.", "In our tests the cohesive energies of 22 transition metals missed by 0.4 eV per atom on average, and a compound carries its elements' errors in proportion.", "A label such as Ba1 counts that element's sites, in the structure's order.", "The formation energy is relative to bcc Ba, fcc Ag and N₂ molecules.", "Our list of phases has no other structure of this formula, so none was compared."], "caution": "Some of these results are doubtful; see the notes after them.", "structure": {"cell": {"a": 3.997, "c": 24.485}, "sites": [["Ba", "3a", 0, 0, 0], ["Ba", "3a", 0, 0, 0.2113], ["Ag", "3a", 0, 0, 0.4394], ["N", "3a", 0, 0, 0.606]], "relaxed_in": "r²SCAN+rVV10", "before_relaxation": {"source": "a calculated one from the Alexandria database", "space_group": "R3m", "cell": {"a": 4.099, "c": 24.957}, "sites": [["Ba", "3a", 0, 0, 0], ["Ba", "3a", 0, 0, 0.2125], ["Ag", "3a", 0, 0, 0.4401], ["N", "3a", 0, 0, 0.6066]]}}, "values": {"formation_energy_eV_per_atom": -0.441, "energy_above_hull_meV_per_atom": 82, "cohesive_energy_eV_per_atom": 3.54, "band_gap_eV": 0.68, "gap_is_direct": false, "least_direct_gap_eV": 0.85, "density_g_per_cm3": 5.83, "volume_Å3_per_atom": 28.23, "magnetic_order": "none", "dimensions_of_bonding": 3, "is_polar": true, "nearest_neighbours_Å": {"Ba–N": 2.74, "Ba–Ag": 3.46}, "neighbours": {"Ba1": "3 N at 2.74 Å and 3 Ag at 3.47 Å", "Ba2": "3 N at 2.75 Å and 3 Ag at 3.46 Å", "Ag": "6 Ba (3 at 3.46 and 3 at 3.47 Å) [distorted trigonal prism]", "N": "6 Ba (3 at 2.74 and 3 at 2.75 Å) [NBa₆ octahedron, angles 87 to 93°]"}, "shortest_distances_of_other_pairs_Å": {"Ba–Ba": 3.78, "Ag–Ag": 4.0}, "lowest_mixture_of_other_formulas": [{"formula": "Ba12N7", "space_group": "P2/m", "share_of_atoms": 0.559, "formation_energy_eV_per_atom": -0.672, "structure_is_from": "our own calculations"}, {"formula": "BaAg2", "space_group": "Imma", "share_of_atoms": 0.375, "formation_energy_eV_per_atom": -0.259, "structure_is_from": "the Materials Project"}, {"formula": "BaN2", "space_group": "C2/c", "share_of_atoms": 0.066, "formation_energy_eV_per_atom": -0.758, "structure_is_from": "the Materials Project"}], "energy_above_that_mixture_meV_per_atom": 82}, "notes_on_the_results": {"notes": ["With a gap as narrow as this crystal's, r²SCAN+rVV10 can put the wrong valley lowest, as it does in Ge.", "Through its 3 N, each Ba shares edges with 3 Ba, and corners with 9 Ba (Ba–N–Ba 93 to 180°). That count leaves out Ag.", "No moments survive from a start with parallel spins.", "The band gap is indirect, from a point near k = (0.29, 0.3, 1.42) to the zone-boundary point k = (0, 0, 1.5). The least direct gap lies at the zone-boundary point k = (0, 0.5, 1). Here k is in the reciprocal axes of the conventional cell.", "At its size, the gap in r²SCAN+rVV10 is typically 20 to 40% too narrow, by our tests, and can be under half the real one."], "on_the_method": {"known_error": "On compounds with a large volume per atom in our tests, it missed measured formation enthalpies by 0.06 eV per atom and volumes by 1.7% on average. Its competing phases and elements may have used any of our builds. Put on one zero, their energies agreed within 0.13 meV per atom in nine of ten, but about one magnetic run in fifty ended in another state."}}, "run_times": {"relaxation_and_ground_state": ["The learned potential PET-MAD, first guess at the structure, which DFT may not use (4 atoms): 17 s on 4 vCPUs (AMD EPYC).", "r²SCAN+rVV10 single point, 2 runs (4 atoms): 8 s (392 k-points) and 10 s (100 k-points, spin-polarised) on 4 vCPUs (AMD EPYC).", "r²SCAN+rVV10 relaxation (4 atoms, 196 k-points, 5 steps): 10 s on 4 vCPUs (AMD EPYC).", "r²SCAN+rVV10 single point with band energies, 3 runs (4 atoms, 242 k-points): from 9 s (bands at 63 k-points) to 14 s (bands at 151 k-points) on 4 vCPUs (AMD EPYC), summing to 32 s.", "Together these used 5.1 vCPU-minutes."]}}